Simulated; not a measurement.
{"formula": "Ca6Te5", "space_group": "C2/m", "property": "lattice thermal conductivity", "of": {"temperature_K": 300}, "method": {"name": "the phonons' Boltzmann equation with three-phonon, four-phonon and isotope scattering, and wave-like tunnelling between branches, on forces from r²SCAN+rVV10", "program": "The DFT code, phono3py 4.13 and FourPhonon 1.3, with our own scripts for the force constants", "known_error": "In our test of r²SCAN near 300 K on 44 crystals that are bonded in three dimensions, it lay typically 13% above single crystals' measured values and 50% above polycrystals', and one in ten was off by a factor of 2."}, "notes": ["The conductivity is a mean over directions, for the perfect lattice as it is at 0 K, whether or not that survives to this temperature.", "The force constants were fitted to the forces in 128 randomly displaced supercells, with Born charges found by perturbation theory with r²SCAN.", "The strongest bonds set the cubic forces' share, which says little of a loosely held atom.", "The carriers' medians are weighted by the heat that each mode carries, and that of the free path needn't be the product of the other two. These medians follow whichever modes still carry the heat, so more scattering can raise them.", "Branches are counted from the lowest at each wavevector.", "The phonons' mesh has 810 wavevectors, and a listed mode's share of the heat is that of all its equivalent wavevectors together. The modes nearest Γ also stand for the longer waves that the mesh misses, so their shares, and those of the lowest frequencies, depend on the mesh.", "Tunnelling between branches is in the conductivity, and is left out of the shares of the heat and of the medians.", "This cell is nearly made up of copies of a smaller one, whose branches it folds together, so tunnelling's share isn't settled. In our test, on structures that a learned potential relaxed and with its forces, practically pure MgO, Si and AlN in cells of 16 to 64 atoms got 11 to 25% less conductivity than in their own cells, and up to 22% of it counted as tunnelling, against under 1%.", "An element's sites are numbered in the order in which the structure lists them.", "Wavevectors q are in the reciprocal axes of the conventional cell. After ≡ comes the shortest equivalent one.", "The values leave out spin–orbit coupling."], "caution": "The crystal's structure or ground state is in some doubt; see the notes after the results.", "structure": {"cell": {"a": 7.691, "b": 13.314, "c": 7.692, "beta": 109.52}, "sites": [["Ca", "4i", 0.2582, 0, 0.7465], ["Ca", "8j", 0.2432, 0.3382, 0.7445], ["Te", "2a", 0, 0, 0], ["Te", "4g", 0, 0.331, 0], ["Te", "4h", 0, 0.1664, 0.5]], "relaxed_in": "r²SCAN+rVV10", "starting_structure": "a calculated one from the Alexandria database"}, "values": {"conductivity_W_per_m_K": 4.5, "conductivity_by_axis_W_per_m_K": {"a": 4.8, "b": 4.2, "c": 4.9}, "principal_conductivities_W_per_m_K": [4.2, 4.3, 5.1], "isotopically_pure_conductivity_W_per_m_K": 4.7, "conductivity_in_100_nm_grains_W_per_m_K": 2.7, "conductivity_by_axis_within_one_100_nm_grain_W_per_m_K": {"a": 2.9, "b": 2.4, "c": 3.0}, "frequency_below_which_heat_is_carried_in_100_nm_grains_cm-1": {"50%": 56, "90%": 94}, "percent_of_heat_by_the_lowest_three_branches_in_100_nm_grains": 55, "lattice_thermal_diffusivity_mm2_per_s": 3.8, "isochoric_heat_capacity_MJ_per_m3_K": 1.19, "heat_carriers": {"median_free_path_nm": 49, "median_speed_km_per_s": 1.9, "median_lifetime_ps": 21, "percent_of_heat_capacity_that_carries_half_the_heat": 1.6}, "frequency_below_which_heat_is_carried_cm-1": {"50%": 42, "90%": 84}, "percent_of_heat_by_frequency_cm-1": {"0 to 20": 20, "20 to 30": 13, "30 to 40": 13, "40 to 50": 14, "50 to 60": 9, "60 to 70": 10, "70 to 80": 7, "80 to 90": 5, "90 to 100": 3, "over 100": 4}, "percent_of_heat_by_branch": {"1": 34, "2": 16, "3": 21, "4": 3, "5": 4, "6": 4, "7 to 33": 19}, "modes_that_carry_the_most_heat": [{"branch": 1, "at": "q = (0, 1/5, 0)", "equivalent_wavevectors": 2, "frequency_cm-1": 11, "speed_km_per_s": 2.1, "lifetime_ps": 560, "percent_of_heat": 3.0}, {"branch": 3, "at": "q = (0, 0, 1/9)", "equivalent_wavevectors": 2, "frequency_cm-1": 20, "speed_km_per_s": 3.9, "lifetime_ps": 170, "percent_of_heat": 2.8}, {"branch": 3, "at": "q = (1/9, 0, 0)", "equivalent_wavevectors": 2, "frequency_cm-1": 20, "speed_km_per_s": 3.8, "lifetime_ps": 170, "percent_of_heat": 2.8}, {"branch": 1, "at": "q = (0, 1/5, 1/9)", "equivalent_wavevectors": 4, "frequency_cm-1": 15, "speed_km_per_s": 2.1, "lifetime_ps": 260, "percent_of_heat": 2.3}, {"branch": 1, "at": "q = (1/9, 1/5, 0)", "equivalent_wavevectors": 4, "frequency_cm-1": 15, "speed_km_per_s": 2.1, "lifetime_ps": 250, "percent_of_heat": 2.2}, {"branch": 2, "at": "q = (1/9, 0, −1/9)", "equivalent_wavevectors": 2, "frequency_cm-1": 13, "speed_km_per_s": 2.1, "lifetime_ps": 420, "percent_of_heat": 2.1}, {"branch": 1, "at": "q = (1/9, 0, −1/9)", "equivalent_wavevectors": 2, "frequency_cm-1": 13, "speed_km_per_s": 2.1, "lifetime_ps": 420, "percent_of_heat": 2.1}, {"branch": 1, "at": "q = (1/9, 1/5, 1/9)", "equivalent_wavevectors": 4, "frequency_cm-1": 20, "speed_km_per_s": 2.0, "lifetime_ps": 190, "percent_of_heat": 1.2}], "heat_capacity_weighted_anharmonic_linewidth_percent_of_frequency": 1.3, "cubic_forces_at_classical_thermal_displacements_percent_of_harmonic": 21, "four_phonon_percent_of_heat_carrying_phonons_scattering": 9, "tunnelling_percent_of_conductivity": null}, "ground_state": {"method": "r²SCAN+rVV10", "program": "dft", "energy_above_hull_meV_per_atom": 68, "magnetic_order": "none"}, "notes_on_the_results": {"notes": ["The direction of the lowest principal value lies along b.", "The conductivity would be 11% higher without four-phonon scattering, and unchanged in the relaxation-time approximation.", "Our own correction for the longest sound waves, which phono3py's mesh samples poorly, gives 10% of the conductivity.", "The grains' walls are taken to scatter every phonon. The conductivity in grains includes 0.17 W/(m K) of tunnelling, which was calculated again with the walls' scattering added to the modes' widths. The values by axis within one grain include tunnelling.", "Tunnelling isn't calculated again for the mean values without four-phonon scattering and with one isotope of each element, but is held at 0.16 W/(m K).", "By the fitted force constants, the lowest optical mode at Γ is 70 cm⁻¹, with 68% of its kinetic energy on Te (65% on Te2) and 32% on Ca (27% on Ca2); and the lowest mode of the waves that double the cell, at the zone-boundary point q = (1, 0, 0) ≡ (0, 1, 0), is 45 cm⁻¹, with 79% of its kinetic energy on Te (40% on Te3 and 39% on Te2) and 21% on Ca (21% on Ca2). A mode can be low because its atoms are heavy, so these shares needn't show which atom is held most loosely.", "A separate calculation of its harmonic spectrum, by frozen waves, found no imaginary mode at its own wavevectors.", "The remaining notes are on the crystal's structure and ground state.", "In r²SCAN+rVV10, a gap as narrow as this crystal's is often half the real one, or less."]}, "run_times": {"this_property": ["Drawing of randomly displaced supercells: 2 s on 4 vCPUs (AMD EPYC).", "r²SCAN+rVV10 single point, 132 runs: from 11 s (33 atoms, 16 k-points) to 1.8 min (55 atoms, 24 k-points) on 16 vCPUs, summing to 94 min.", "r²SCAN DFPT permittivity and Born charges with their ground state (11 atoms, 96 k-points, further k-points of its own for the field's response): 1.9 min on 16 vCPUs (Intel Xeon).", "phono3py and FourPhonon, phonon Boltzmann transport with three-phonon scattering and randomly sampled four-phonon processes, after a fit of force constants to given forces (11 atoms, 810 three-phonon q-points): 6.0 min on 16 vCPUs (Intel Xeon).", "Together these used 27 vCPU-hours."]}}